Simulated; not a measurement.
{"formula": "Ba2Sr2Ag3", "space_group": "C2/m", "property": "electric field gradients and quadrupole couplings", "method": {"name": "r²SCAN", "program": "dft", "known_error": "In our tests on 74 crystals, 83 quadrupole couplings of various elements lay typically 10% from the measured ones, and within 25% four times in five, though small ones can be far off."}, "notes": ["The gradients are for atoms at rest. Vzz is the tensor's principal value of largest size. A coupling is the size of eQVzz/h, for the isotope's tabulated quadrupole moment Q (Stone, IAEA, INDC(NDS)-0833, 2021). A site's number counts its element's sites in the structure's order."], "caution": "Some of these results are doubtful; see the notes after them.", "values": {"sites": {"Ba": {"Vzz_1e21_V_per_m2": 5.61, "asymmetry": 0.61, "Vzz_axis": "at 81° to its shortest bond (to Ag)", "isotope": "137Ba", "quadrupole_coupling_size_MHz": 32.0, "highest_NQR_line_MHz": 17.0}, "Sr": {"Vzz_1e21_V_per_m2": -5.67, "asymmetry": 0.92, "isotope": "87Sr", "quadrupole_coupling_size_MHz": 41.8, "highest_NQR_line_MHz": 6.46}, "Ag1": {"Vzz_1e21_V_per_m2": -2.67, "asymmetry": 0.06}, "Ag2": {"Vzz_1e21_V_per_m2": 6.51, "asymmetry": 0.46}}}, "structure": {"cell": {"a": 16.321, "b": 4.687, "c": 7.583, "beta": 93.68}, "sites": [["Ba", "4i", 0.3649, 0, 0.8309], ["Sr", "4i", 0.1067, 0, 0.6638], ["Ag", "2a", 0, 0, 0], ["Ag", "4i", 0.26, 0, 0.4004]], "relaxed_in": "r²SCAN", "starting_structure": "a calculated one from the Alexandria database"}, "ground_state": {"method": "r²SCAN", "program": "dft", "energy_above_hull_meV_per_atom": 74, "magnetic_order": "none"}, "notes_on_the_results": {"notes": ["At Sr, Ag1 and Ag2, a coarser mesh of k-points may change the gradient by up to a quarter, or by 0.04 × 10²¹ V/m² where it is small.", "Where the asymmetry is near 1, Vzz's sign and axis say little."]}, "run_times": {"this_property": ["r²SCAN single point with electric field gradients, 2 runs (7 atoms): 14 s (648 k-points) and 63 s (1,440 k-points) on 16 vCPUs."]}}